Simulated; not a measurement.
{"formula": "C13H14Cl2CoN2", "space_group": "Imm2", "property": "piezoelectric response", "method": {"name": "r²SCAN+rVV10, from the Berry phases and stresses of strained cells, the Born charges and the vibrations at Γ, at 0 K, with those charges from Berry phases, and with the electronic permittivity in HSE06, in its magnetic order and averaged over that order's domains", "program": "dft", "known_error": "In our tests of r²SCAN on three crystals like wurtzite, d₃₃ was 2 to 20% from the measured one, and a soft crystal's coefficients, or those whose electrons' and atoms' parts largely cancel, can be much further off; none of those tests was on a magnet."}, "notes": ["Perturbation theory here doesn't take r²SCAN with spin, so the electronic permittivity, on which k² and g rest in part, is HSE06's. In our tests HSE06's electronic permittivity was 5% below the measured one in MnO, and 7 to 25% below PBEsol+U's in four oxides. The H nuclei's zero-point motion is left out, and can change the response greatly where a hydrogen bond is short or a group of atoms turns easily.", "The coefficients are the independent ones of one structural domain, in Voigt's notation, with x along a and y in the plane of a and b. e is for a held strain, and d for a free crystal. Both change sign in the inverted crystal.", "The remaining notes are on the crystal's structure and ground state.", "Without a U, the gap in r²SCAN+rVV10 of a compound with moments on an open d shell can be several times too narrow.", "r²SCAN+rVV10 can choose the wrong magnetic order, or give one to a crystal that really has none."], "values": {"largest_longitudinal_e_C_per_m2": 0.14, "largest_longitudinal_d_pC_per_N": 5.3, "largest_shear_d_pC_per_N": 9.6, "size_of_hydrostatic_d_pC_per_N": 5.0, "largest_longitudinal_g_mV_m_per_N": 168, "largest_thickness_coupling_k2_percent": 1.7, "largest_shear_thickness_coupling_k2_percent": 2.8, "largest_clamped_film_e31f_C_per_m2": 0.07, "largest_harvesting_figure_GPa": 0.13, "e_C_per_m2": {"e15": 0.01, "e24": 0.12, "e31": 0.05, "e32": 0.04, "e33": 0.12}, "d_pC_per_N": {"d15": 2.0, "d24": 9.6, "d31": 1.2, "d32": -1.6, "d33": 5.3}, "elastic_constants_GPa": {"C11": 22.9, "C12": 6.3, "C13": 6.6, "C22": 42.6, "C23": 18.1, "C33": 26.3, "C44": 12.2, "C55": 7.5, "C66": 6.9}}, "structure": {"cell": {"a": 11.464, "b": 12.582, "c": 4.319}, "sites": [["N", "4d", 0, 0.1389, 0], ["H", "4c", 0.4228, 0, 0.4584], ["H", "8e", 0.0713, 0.1376, 0.8584], ["H", "8e", 0.1869, 0.2387, 0.2233], ["H", "8e", 0.1863, 0.3932, 0.5804], ["Co", "2a", 0, 0, 0.244], ["C", "2b", 0, 0.5, 0.8103], ["C", "4d", 0, 0.2292, 0.2018], ["C", "4d", 0, 0.4022, 0.6086], ["C", "8e", 0.1051, 0.2721, 0.3036], ["C", "8e", 0.1045, 0.3582, 0.5048], ["Cl", "4c", 0.1657, 0, 0.5235]], "relaxed_in": "r²SCAN+rVV10", "starting_structure": "a measured one from the Crystallography Open Database"}, "ground_state": {"method": "r²SCAN+rVV10", "program": "dft", "energy_above_hull_meV_per_atom": 147, "magnetic_order": "antiferromagnetic"}, "notes_on_the_results": {"notes": ["The longitudinal e is largest in size along (x, y, z) = (0.00, 0.64, 0.77), at +0.14 C/m². Of that, +0.14 comes from the electrons with the atoms held, and 0.00 from the atoms' shifts.", "A plate's most nearly longitudinal thickness vibration has a coupling k² of up to 1.7%, with the plate's normal along c. Along it, the static permittivity with the cell held is 3.5, and the stiffness against stretching is 26 GPa. A shear thickness vibration's k² is up to 2.8%, with the normal along b. Its motion is along (x, y, z) = (0.00, 0.00, 1.00), with an e of 0.12 C/m² in size and a stiffness at zero field of 12.2 GPa. The static permittivity along that normal is 4.5.", "In a film that its substrate holds in the plane, the transverse coefficient e₃₁,f, which is the charge on its faces for a stretch in the plane, is up to 0.07 C/m² in size, with the film's normal along (x, y, z) = (0.00, 0.61, 0.79). With that normal, e₃₁,f is −0.07 C/m² for a stretch along (x, y, z) = (0.00, 0.79, −0.61), against +0.01 for one across that. Of the −0.07, −0.06 comes from the electrons with the atoms held, and −0.01 from the atoms' shifts. The harvesting figure e₃₁,f²/ε is up to 0.13 GPa, with the normal along (x, y, z) = (0.00, 0.59, 0.81), where the film's relative permittivity is 3.9.", "In size, the largest longitudinal d is 5.3 pC/N, along c. The largest voltage coefficient g of a plate with electrodes on its faces, which is d over the free crystal's permittivity, both along its normal, is 168 mV m/N, along c. The largest shear coefficient of any cut is 9.6 pC/N in size, with the field along b, and the shear in a plane that contains the field. The hydrostatic coefficient, which is the polarisation that an equal pressure on all sides gives, is 5.0 pC/N in size. For a field along the polar axis, in whichever sense gives the larger result, the least of the three principal strain coefficients is −1.5 pC/N.", "For comparison, the crystal was relaxed again and calculated wholly in PBEsol, with a U of 3.32 eV on Co, without dispersion forces. Its volume there is 10.1% larger. Its gap on the k-mesh is then 2.25 eV. That gives a largest longitudinal e of 0.04 C/m² and d of 18.4 pC/N, though a small error in the forces would change that d by more than a quarter. That relaxation, and any run in PBEsol with phonons or Berry phases, count in this record's times, but not in its values.", "The remaining notes are on the crystal's structure and ground state.", "Its volume ends 5% smaller than in the measured structure from which it began. The calculation leaves out thermal and zero-point expansion."]}, "run_times": {"this_property": ["r²SCAN+rVV10 finite-difference Γ-point phonons with their ground state (64 atoms, 36 k-points, spin-polarised): 97 min on 16 vCPUs (AMD EPYC).", "r²SCAN+rVV10 single point with Berry-phase polarisation, 112 runs (64 atoms, spin-polarised): from 28 s (3×3×3 k-mesh) to 94 s (4×4×4 k-mesh) on 16 vCPUs, summing to 2.1 h.", "HSE06 single point (64 atoms, 9 k-points, spin-polarised): 73 s on 16 vCPUs (AMD EPYC).", "HSE06 DFPT permittivity and Born charges with their ground state (64 atoms, 9 k-points, further k-points of its own for the field's response, spin-polarised): 10 min on 32 vCPUs (AMD EPYC).", "PBEsol+U single point, 2 runs (64 atoms, 18 k-points, spin-polarised): 16 to 21 s each on 16 vCPUs (AMD EPYC).", "PBEsol+U search for the lowest filling of the orbitals (64 atoms, 9 k-points, spin-polarised, light settings): 23 s on 4 vCPUs (AMD EPYC).", "PBEsol+U relaxation, 2 runs (64 atoms, spin-polarised): 41 s (60 k-points, 2 steps) and 54 s (18 k-points, 12 steps) on 16 vCPUs (AMD EPYC).", "PBEsol+U single point with band energies, 2 runs (64 atoms, 60 k-points, spin-polarised): 47 s (bands at 30 k-points) and 1.7 min (bands at 59 k-points) on 16 vCPUs (AMD EPYC).", "PBEsol+U DFPT Γ-point phonons, permittivity and Born charges with their ground state (64 atoms, 3×3×3 k-mesh, further k-points of its own for the field's response, spin-polarised): 6.6 min on 16 vCPUs (AMD EPYC).", "PBEsol+U single point with Berry-phase polarisation, 9 runs (64 atoms, 3×3×3 k-mesh, spin-polarised): 15 to 38 s each on 16 vCPUs (AMD EPYC), summing to 3.4 min.", "Together these used 69 vCPU-hours."]}}